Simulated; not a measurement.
{"material": "ErSi on CdTe(110)", "family": "semiconductors under one contact", "design": {"semiconductor": "CdTe", "face": "(110)", "contact": "ErSi"}, "name": "ErSi on CdTe(110)", "semiconductor": "CdTe", "semiconductor_face": "(110)", "contact": "ErSi", "contact_structure": "CrB type", "contact_space_group": "Cmcm", "spin": "none, so any magnetic order is left out", "terminating_element": null, "segregated_element": null, "method": "Periodic cells of alternating semiconductor and contact, each with two interfaces and its own orientation of the contact, which takes the strain. The learned potential PET-MAD chose each cell's endings and arrangement. Our DFT code then relaxed all but the semiconductor's middle in r²SCAN (PAW, 480 eV). A barrier joins r²SCAN's Fermi level to the bulk's HSE06 band edges through the electrostatic potential in that middle, with spin–orbit coupling in the valence edge. It and the interface energy are means of the cell's two interfaces. The interface energy is against the bulk semiconductor and the strained contact, whose strain energy is the learned potential's, at the chemical potentials given, which are in the middle of any range that is left free, and against the pure element for any added atoms. That with no reservoir has each cell at the potentials that favour it least, of those that the two crystals allow. A relaxation has settled once its forces are under 0.12 eV/Å and the next step promises under 0.03 eV, or once they are under 0.35 eV/Å and two steps have gained under 0.03 eV.", "check_against_measurements": {"summary": "The calculated electron barriers were compared with 84 published values, for cleanly laid metals and a few silicides on 16 semiconductors, and their difference between two semiconductors under one contact was 0.42 eV off (root mean square), or 0.38 eV without two partly finished cases. Diamond, SiC, GaN and ZnO were then set aside, as their barriers had been 0.6 to 1.2 eV off in separate checks of changing the contact, and on the other eleven it was 0.30 eV off, against 0.58 eV for predicting none, with barriers that were 0.16 eV too low on average, and nearly 0.4 eV on ZnS, ZnTe and CdTe. The difference between two contacts on one III–V crystal was worse than predicting none, and so was that between two nitrides or other such compounds on Si or Ge. On Ge, counting a later comparison, six of the seven contacts that were calculated under 0.35 eV measure 0.49 to 0.60. The ordered alloys, InAs, GaSb, AlSb, AlP, BP, BAs, BeTe, CdSe, the polar faces of CdS, compound contacts on any of these but Si and Ge, hole barriers, interface energies and the effect of changing the face are unchecked.", "properties": {"electron barrier": {"bar": "missed, with an error in a change of 0.42 eV, against a bar of 0.40 and 1.50 for predicting no change, once two partly finished cases are counted", "least_change_taken_as_resolved": "0.45 eV"}}, "failed": {"a barrier's change between two contacts on one III–V crystal": "an error in a change of 0.22 eV, against a bar of 0.40 and 0.17 for predicting no change", "a barrier's change between two nitrides or other such compounds on Si or Ge": "an error in a change of 0.36 eV, against a bar of 0.40 and 0.26 for predicting no change"}}, "known_limit": "Where our DFT code holds a lanthanide's 4f shell in the core, it uses pslibrary's PAW files with an added f projector. That projector was set by agreement with VASP, so a repeat in VASP isn't wholly independent.", "notes": ["the 4f electrons of Er are held in the core, as for a trivalent atom", "every interface is clean and at 0 K; the search lets the outer 3 to 4 Å of each crystal mix, which for a reactive metal can take up most or all of the contact, as that may be only 11 Å thick", "the search is short and can miss the lowest arrangement, and the barriers have no image lowering or band bending", "the k-mesh is shifted to leave out the zone's centre, so states at a band's very edge aren't sampled; a negative barrier means that the Fermi level lies in the band, and its size is rough", "VASP supplied the band edges' small steps from the k-mesh to the true extrema, and the spin–orbit shift", "the learned potential was given Y in place of Er"], "caution": "Some of these results are doubtful; see the notes after them.", "electron_barrier_eV": -0.16, "hole_barrier_eV": 1.4, "hse06_band_gap_eV": 1.24, "interface_energy_J_per_m2": 0.01, "interface_energy_with_no_reservoir_J_per_m2": 0.96, "values_are": "means over the cells", "cells_without_a_result": 0, "barrier_standard_error_eV": 0.19, "barrier_standard_error_is": "from these cells' scatter", "chemical_potentials_against_the_elements_eV": {"Cd": -0.57, "Te": -0.57, "Er": -0.9, "Si": -0.9}, "cells": [{"contact_face": "(010)", "contact_strains_percent": [-0.2, -4.8], "area_angstrom2": 91.3, "formula": "Cd30Er35Si24Te37", "electron_barrier_eV": -0.56, "hole_barrier_eV": 1.81, "interface_energy_J_per_m2": -0.34, "k_mesh": [4, 2, 1], "largest_force_eV_per_angstrom": 0.083, "relaxation_settled": true, "thickest_mixed_layer_angstrom": 0.4, "contact_atoms": 59, "contact_atoms_over_3.6_angstrom_from_the_semiconductors": 36, "structure_from_the_learned_potential": {"lattice_angstrom": [[4.639, 6.561, 0.0], [-9.278, 6.561, 0.0], [-6.793, 0.188, 40.707]], "species": ["Si", "Si", "Si", "Si", "Si", "Si", "Er", "Er", "Er", "Er", "Er", "Er", "Cd", "Er", "Er", "Er", "Er", "Er", "Te", "Te", "Te", "Te", "Te", "Cd", "Te", "Te", "Te", "Cd", "Cd", "Cd", "Te", "Te", "Te", "Cd", "Cd", "Cd", "Te", "Te", "Te", "Cd", "Cd", "Cd", "Te", "Te", "Te", "Cd", "Cd", "Cd", "Te", "Te", "Te", "Cd", "Cd", "Cd", "Te", "Te", "Te", "Cd", "Cd", "Cd", "Te", "Te", "Te", "Cd", "Cd", "Cd", "Te", "Te", "Te", "Cd", "Cd", "Cd", "Cd", "Cd", "Cd", "Te", "Te", "Te", "Cd", "Te", "Te", "Te", "Te", "Te", "Er", "Er", "Er", "Er", "Er", "Er", "Er", "Er", "Er", "Er", "Er", "Er", "Si", "Si", "Si", "Si", "Si", "Si", "Si", "Si", "Si", "Si", "Si", "Si", "Er", "Er", "Er", "Er", "Er", "Er", "Er", "Er", "Er", "Er", "Er", "Er", "Si", "Si", "Si", "Si", "Si", "Si"], "cartesian_positions_angstrom": [[-0.845, 2.661, -17.048], [-4.691, 10.344, -16.811], [-7.028, 7.025, -16.818], [-1.595, 8.111, -16.748], [-3.914, 4.849, -16.785], [1.494, 5.934, -16.764], [1.875, 3.19, -16.202], [1.142, 8.668, -16.118], [-1.994, 10.872, -16.071], [-4.327, 7.598, -16.058], [-1.2, 5.338, -16.067], [4.185, 6.539, -16.072], [-0.328, 2.759, -14.124], [-4.764, 10.383, -13.84], [-7.107, 7.18, -13.837], [-3.891, 4.844, -13.816], [-1.576, 8.092, -13.751], [1.508, 5.735, -13.762], [1.246, 8.62, -13.055], [-2.003, 10.926, -12.873], [-4.374, 7.624, -12.785], [4.17, 6.574, -12.672], [-1.182, 5.284, -12.641], [2.142, 3.358, -11.702], [-2.262, 8.405, -9.51], [-2.336, 1.876, -9.434], [-7.019, 8.214, -9.322], [-0.184, 0.322, -8.786], [-4.513, 6.998, -8.791], [0.024, 6.999, -8.775], [-4.634, 4.917, -6.958], [-4.628, 11.404, -6.936], [-0.01, 4.907, -6.958], [-2.273, 9.764, -7.018], [-6.982, 9.829, -6.945], [-2.324, 3.233, -6.974], [-2.32, 8.201, -4.639], [-6.959, 8.201, -4.639], [-2.32, 1.64, -4.639], [-4.639, 6.561, -4.639], [-9.278, 6.561, -4.639], [0.0, 6.561, -4.639], [-4.639, 4.92, -2.32], [-4.639, 11.481, -2.32], [0.0, 4.92, -2.32], [-2.32, 9.841, -2.32], [-6.959, 9.841, -2.32], [-2.32, 3.28, -2.32], [-2.32, 8.201, 0.0], [-6.959, 8.201, 0.0], [-2.32, 1.64, 0.0], [-4.639, 6.561, 0.0], [-9.278, 6.561, 0.0], [0.0, 6.561, 0.0], [-4.639, 4.92, 2.32], [-4.639, 11.481, 2.32], [0.0, 4.92, 2.32], [-2.32, 9.841, 2.32], [-6.959, 9.841, 2.32], [-2.32, 3.28, 2.32], [-2.32, 8.201, 4.639], [-6.959, 8.201, 4.639], [-2.32, 1.64, 4.639], [-4.639, 6.561, 4.639], [-9.278, 6.561, 4.639], [0.0, 6.561, 4.639], [-4.609, 4.821, 6.909], [-4.638, 11.471, 6.952], [-0.003, 4.902, 6.953], [-2.338, 9.835, 6.947], [-6.96, 9.81, 6.97], [-2.269, 3.171, 7.038], [0.067, 0.466, 8.744], [-4.755, 6.926, 8.675], [0.142, 6.98, 8.789], [-2.348, 8.232, 9.336], [-6.915, 8.433, 9.432], [-2.243, 1.81, 9.523], [-2.902, 9.417, 11.957], [-5.303, 6.151, 12.781], [3.223, 5.033, 12.791], [0.047, 7.268, 12.82], [-2.247, 3.995, 12.948], [0.9, 1.739, 12.992], [2.791, 7.782, 13.905], [-3.348, 12.055, 13.924], [0.494, 4.513, 13.921], [-5.611, 8.888, 13.93], [-0.352, 9.981, 13.963], [-2.635, 6.759, 13.974], [3.209, 5.036, 16.151], [0.092, 7.24, 16.161], [-5.307, 6.139, 16.167], [-2.221, 3.956, 16.173], [0.884, 1.756, 16.179], [-2.987, 9.413, 16.24], [2.808, 7.775, 16.88], [0.494, 4.5, 16.886], [-5.7, 8.866, 16.9], [-3.369, 12.155, 16.902], [-0.276, 9.974, 16.914], [-2.606, 6.675, 16.919], [1.27, 8.868, 18.468], [-1.049, 5.585, 18.468], [-1.823, 11.062, 18.488], [-4.154, 7.772, 18.487], [4.356, 6.684, 18.464], [2.037, 3.403, 18.466], [-1.436, 8.318, 19.247], [-3.754, 5.039, 19.257], [-4.538, 10.514, 19.248], [-6.86, 7.231, 19.258], [1.654, 6.134, 19.254], [-0.665, 2.852, 19.258], [1.29, 8.87, 21.529], [-1.043, 5.571, 21.53], [-1.816, 11.067, 21.524], [-4.162, 7.762, 21.519], [4.357, 6.699, 21.55], [2.027, 3.393, 21.542], [-1.415, 8.297, 22.238], [-3.748, 5.052, 22.317], [-4.563, 10.533, 22.25], [-6.857, 7.222, 22.357], [1.656, 6.132, 22.327], [-0.658, 2.855, 22.354]]}, "structure_relaxed_in_r2scan": {"lattice_angstrom": [[4.639, 6.561, 0.0], [-9.278, 6.561, 0.0], [-6.797, 0.187, 40.548]], "species": ["Si", "Si", "Si", "Si", "Si", "Si", "Er", "Er", "Er", "Er", "Er", "Er", "Cd", "Er", "Er", "Er", "Er", "Er", "Te", "Te", "Te", "Te", "Te", "Cd", "Te", "Te", "Te", "Cd", "Cd", "Cd", "Te", "Te", "Te", "Cd", "Cd", "Cd", "Te", "Te", "Te", "Cd", "Cd", "Cd", "Te", "Te", "Te", "Cd", "Cd", "Cd", "Te", "Te", "Te", "Cd", "Cd", "Cd", "Te", "Te", "Te", "Cd", "Cd", "Cd", "Te", "Te", "Te", "Cd", "Cd", "Cd", "Te", "Te", "Te", "Cd", "Cd", "Cd", "Cd", "Cd", "Cd", "Te", "Te", "Te", "Cd", "Te", "Te", "Te", "Te", "Te", "Er", "Er", "Er", "Er", "Er", "Er", "Er", "Er", "Er", "Er", "Er", "Er", "Si", "Si", "Si", "Si", "Si", "Si", "Si", "Si", "Si", "Si", "Si", "Si", "Er", "Er", "Er", "Er", "Er", "Er", "Er", "Er", "Er", "Er", "Er", "Er", "Si", "Si", "Si", "Si", "Si", "Si"], "cartesian_positions_angstrom": [[-0.849, 2.664, -16.93], [-4.672, 10.335, -16.781], [-7.031, 7.042, -16.769], [-1.608, 8.13, -16.712], [-3.906, 4.848, -16.725], [1.485, 5.943, -16.739], [1.903, 3.205, -16.192], [1.125, 8.67, -16.11], [-1.999, 10.89, -16.093], [-4.33, 7.598, -16.07], [-1.212, 5.376, -16.065], [4.196, 6.51, -16.089], [-0.263, 2.8, -14.166], [-4.765, 10.397, -13.87], [-7.096, 7.188, -13.903], [-3.888, 4.858, -13.847], [-1.598, 8.089, -13.818], [1.505, 5.73, -13.809], [1.196, 8.624, -13.078], [-2.001, 10.915, -12.929], [-4.398, 7.648, -12.81], [4.167, 6.607, -12.767], [-1.186, 5.333, -12.629], [2.138, 3.48, -11.77], [-2.265, 8.377, -9.491], [-2.321, 1.828, -9.43], [-7.004, 8.188, -9.361], [-0.134, 0.314, -8.778], [-4.533, 6.983, -8.789], [0.023, 6.969, -8.805], [-4.629, 4.901, -6.933], [-4.637, 11.39, -6.908], [-0.005, 4.896, -6.94], [-2.282, 9.759, -7.047], [-6.985, 9.79, -7.015], [-2.321, 3.219, -7.01], [-2.32, 8.201, -4.639], [-6.959, 8.201, -4.639], [-2.32, 1.64, -4.639], [-4.639, 6.561, -4.639], [-9.278, 6.561, -4.639], [0.0, 6.561, -4.639], [-4.639, 4.92, -2.32], [-4.639, 11.481, -2.32], [0.0, 4.92, -2.32], [-2.32, 9.841, -2.32], [-6.959, 9.841, -2.32], [-2.32, 3.28, -2.32], [-2.32, 8.201, 0.0], [-6.959, 8.201, 0.0], [-2.32, 1.64, 0.0], [-4.639, 6.561, 0.0], [-9.278, 6.561, 0.0], [0.0, 6.561, 0.0], [-4.639, 4.92, 2.32], [-4.639, 11.481, 2.32], [0.0, 4.92, 2.32], [-2.32, 9.841, 2.32], [-6.959, 9.841, 2.32], [-2.32, 3.28, 2.32], [-2.32, 8.201, 4.639], [-6.959, 8.201, 4.639], [-2.32, 1.64, 4.639], [-4.639, 6.561, 4.639], [-9.278, 6.561, 4.639], [0.0, 6.561, 4.639], [-4.607, 4.839, 6.905], [-4.629, 11.466, 6.94], [0.017, 4.881, 6.928], [-2.324, 9.808, 7.006], [-6.942, 9.783, 7.027], [-2.274, 3.175, 7.066], [0.059, 0.452, 8.769], [-4.689, 6.943, 8.705], [0.097, 6.976, 8.772], [-2.322, 8.265, 9.389], [-6.905, 8.382, 9.46], [-2.256, 1.779, 9.509], [-2.951, 9.513, 12.181], [-5.307, 6.158, 12.887], [3.235, 5.022, 12.83], [0.029, 7.287, 12.853], [-2.241, 3.98, 13.057], [0.887, 1.747, 13.082], [2.78, 7.764, 13.989], [-3.35, 12.062, 14.009], [0.5, 4.528, 13.996], [-5.616, 8.891, 14.017], [-0.358, 9.984, 14.04], [-2.634, 6.763, 14.047], [3.208, 5.036, 16.183], [0.085, 7.244, 16.193], [-5.308, 6.139, 16.214], [-2.233, 3.964, 16.226], [0.886, 1.755, 16.228], [-2.99, 9.417, 16.255], [2.807, 7.776, 16.87], [0.49, 4.5, 16.876], [-5.701, 8.87, 16.906], [-3.378, 12.156, 16.904], [-0.28, 9.969, 16.918], [-2.604, 6.681, 16.916], [1.264, 8.871, 18.493], [-1.054, 5.589, 18.494], [-1.826, 11.068, 18.516], [-4.16, 7.774, 18.513], [4.354, 6.686, 18.489], [2.033, 3.405, 18.489], [-1.447, 8.329, 19.194], [-3.758, 5.043, 19.215], [-4.541, 10.516, 19.194], [-6.866, 7.236, 19.222], [1.654, 6.134, 19.217], [-0.664, 2.853, 19.205], [1.282, 8.865, 21.469], [-1.041, 5.582, 21.466], [-1.827, 11.064, 21.475], [-4.167, 7.774, 21.457], [4.352, 6.691, 21.486], [2.029, 3.402, 21.483], [-1.44, 8.31, 22.132], [-3.75, 5.056, 22.175], [-4.553, 10.526, 22.148], [-6.864, 7.223, 22.218], [1.655, 6.134, 22.184], [-0.663, 2.856, 22.195]]}}, {"contact_face": "(110)", "contact_strains_percent": [5.9, 1.3], "area_angstrom2": 91.3, "formula": "Cd32Er32Si24Te39", "electron_barrier_eV": 0.26, "hole_barrier_eV": 0.99, "interface_energy_J_per_m2": -0.11, "rough_electron_barriers_at_the_semiconductors_upper_and_lower_faces_from_the_field_in_its_middle_eV": [0.44, 0.07], "k_mesh": [4, 2, 1], "largest_force_eV_per_angstrom": 0.109, "relaxation_settled": true, "thickest_mixed_layer_angstrom": 0.0, "contact_atoms": 56, "contact_atoms_over_3.6_angstrom_from_the_semiconductors": 40, "structure_from_the_learned_potential": {"lattice_angstrom": [[4.639, 6.561, 0.0], [-9.278, 6.561, 0.0], [-1.832, 1.203, 42.138]], "species": ["Si", "Si", "Si", "Si", "Si", "Si", "Si", "Si", "Er", "Er", "Er", "Er", "Er", "Er", "Er", "Er", "Te", "Te", "Te", "Cd", "Te", "Te", "Te", "Te", "Cd", "Cd", "Cd", "Te", "Te", "Te", "Cd", "Cd", "Cd", "Te", "Te", "Te", "Cd", "Cd", "Cd", "Te", "Te", "Te", "Cd", "Cd", "Cd", "Te", "Te", "Te", "Cd", "Cd", "Cd", "Te", "Te", "Te", "Cd", "Cd", "Cd", "Te", "Te", "Te", "Cd", "Cd", "Cd", "Te", "Te", "Te", "Cd", "Cd", "Cd", "Te", "Cd", "Cd", "Te", "Te", "Cd", "Cd", "Cd", "Cd", "Te", "Te", "Te", "Te", "Te", "Cd", "Te", "Te", "Te", "Er", "Er", "Er", "Er", "Er", "Er", "Er", "Er", "Si", "Si", "Si", "Si", "Si", "Si", "Si", "Si", "Er", "Er", "Er", "Er", "Er", "Er", "Er", "Er", "Si", "Si", "Si", "Si", "Si", "Si", "Si", "Si", "Er", "Er", "Er", "Er", "Er", "Er", "Er", "Er"], "cartesian_positions_angstrom": [[-6.188, 4.79, -16.144], [-1.554, 1.558, -16.122], [-3.865, 8.039, -16.129], [0.734, 4.801, -16.093], [0.809, 2.298, -15.51], [3.11, 5.555, -15.495], [-3.812, 5.6, -15.444], [-1.552, 8.798, -15.421], [-3.891, 10.539, -14.58], [-6.231, 7.247, -14.545], [0.792, 7.308, -14.486], [-1.568, 3.972, -14.405], [-0.433, 0.718, -13.428], [1.892, 3.938, -13.386], [-5.185, 4.052, -13.333], [-2.765, 7.211, -13.158], [-5.07, 8.951, -12.332], [-7.533, 5.675, -12.23], [-0.128, 5.704, -12.096], [-2.605, 2.401, -11.854], [-3.624, 5.043, -11.09], [-2.237, 8.512, -9.578], [-7.006, 8.394, -9.37], [2.362, 7.988, -9.208], [-0.191, 6.681, -9.132], [-9.068, 6.777, -8.65], [-4.576, 6.958, -9.023], [-4.63, 4.982, -6.976], [-4.619, 11.309, -6.83], [-0.077, 4.906, -6.978], [-2.212, 9.776, -7.019], [-7.048, 9.808, -6.963], [-2.386, 3.262, -6.986], [-2.32, 8.201, -4.639], [-6.959, 8.201, -4.639], [-2.32, 1.64, -4.639], [-4.639, 6.561, -4.639], [-9.278, 6.561, -4.639], [0.0, 6.561, -4.639], [-4.639, 4.92, -2.32], [-4.639, 11.481, -2.32], [0.0, 4.92, -2.32], [-2.32, 9.841, -2.32], [-6.959, 9.841, -2.32], [-2.32, 3.28, -2.32], [-2.32, 8.201, 0.0], [-6.959, 8.201, 0.0], [-2.32, 1.64, 0.0], [-4.639, 6.561, 0.0], [-9.278, 6.561, 0.0], [0.0, 6.561, 0.0], [-4.639, 4.92, 2.32], [-4.639, 11.481, 2.32], [0.0, 4.92, 2.32], [-2.32, 9.841, 2.32], [-6.959, 9.841, 2.32], [-2.32, 3.28, 2.32], [-2.32, 8.201, 4.639], [-6.959, 8.201, 4.639], [-2.32, 1.64, 4.639], [-4.639, 6.561, 4.639], [-9.278, 6.561, 4.639], [0.0, 6.561, 4.639], [-4.673, 4.961, 7.053], [-4.624, 11.547, 7.0], [0.027, 4.881, 6.899], [-2.337, 9.868, 6.931], [-6.893, 9.848, 6.934], [-2.352, 3.333, 6.9], [-2.416, 8.085, 9.16], [-0.02, 6.576, 9.155], [-9.187, 6.724, 9.274], [2.321, 8.21, 9.195], [-6.853, 8.274, 9.309], [-4.707, 6.402, 9.574], [-2.306, 3.736, 11.04], [2.332, 3.822, 11.156], [-2.316, 9.81, 11.32], [-0.051, 5.226, 11.57], [-4.465, 11.652, 11.61], [-4.709, 4.818, 11.952], [-3.458, 8.194, 13.724], [2.206, 3.764, 14.167], [-4.185, 10.954, 14.496], [-6.872, 6.905, 14.821], [-1.877, 4.119, 14.93], [0.426, 7.471, 14.954], [-4.183, 5.878, 15.781], [-1.89, 9.072, 16.022], [0.374, 2.468, 16.063], [2.624, 5.83, 16.15], [-5.474, 9.106, 16.897], [-0.817, 5.83, 17.217], [-3.12, 2.57, 17.228], [-7.84, 5.74, 17.307], [-3.242, 7.492, 18.102], [-5.442, 4.261, 18.128], [1.397, 4.202, 18.23], [-0.86, 0.958, 18.227], [-7.734, 8.305, 18.79], [-3.159, 5.048, 18.808], [-5.538, 11.449, 18.815], [-0.836, 8.311, 18.825], [-0.88, 3.394, 19.939], [-5.504, 6.696, 19.901], [1.444, 6.663, 19.928], [-3.205, 9.926, 19.884], [-9.055, 6.694, 20.987], [-4.414, 3.45, 21.006], [-6.75, 9.985, 21.041], [-2.102, 6.732, 21.005], [-6.776, 5.097, 22.113], [-2.142, 1.819, 22.133], [-4.445, 8.383, 22.124], [0.184, 5.11, 22.14], [-4.424, 5.899, 22.709], [0.21, 2.602, 22.699], [-2.095, 9.188, 22.71], [2.543, 5.899, 22.706], [-2.137, 4.288, 23.819], [-6.771, 7.554, 23.82], [0.179, 7.572, 23.838], [-4.453, 10.836, 23.829], [-1.053, 1.054, 24.91], [-5.681, 4.333, 24.948], [1.27, 4.322, 24.908], [-3.349, 7.595, 24.94]]}, "structure_relaxed_in_r2scan": {"lattice_angstrom": [[4.639, 6.561, 0.0], [-9.278, 6.561, 0.0], [-1.806, 1.173, 41.962]], "species": ["Si", "Si", "Si", "Si", "Si", "Si", "Si", "Si", "Er", "Er", "Er", "Er", "Er", "Er", "Er", "Er", "Te", "Te", "Te", "Cd", "Te", "Te", "Te", "Te", "Cd", "Cd", "Cd", "Te", "Te", "Te", "Cd", "Cd", "Cd", "Te", "Te", "Te", "Cd", "Cd", "Cd", "Te", "Te", "Te", "Cd", "Cd", "Cd", "Te", "Te", "Te", "Cd", "Cd", "Cd", "Te", "Te", "Te", "Cd", "Cd", "Cd", "Te", "Te", "Te", "Cd", "Cd", "Cd", "Te", "Te", "Te", "Cd", "Cd", "Cd", "Te", "Cd", "Cd", "Te", "Te", "Cd", "Cd", "Cd", "Cd", "Te", "Te", "Te", "Te", "Te", "Cd", "Te", "Te", "Te", "Er", "Er", "Er", "Er", "Er", "Er", "Er", "Er", "Si", "Si", "Si", "Si", "Si", "Si", "Si", "Si", "Er", "Er", "Er", "Er", "Er", "Er", "Er", "Er", "Si", "Si", "Si", "Si", "Si", "Si", "Si", "Si", "Er", "Er", "Er", "Er", "Er", "Er", "Er", "Er"], "cartesian_positions_angstrom": [[-6.263, 4.83, -16.147], [-1.614, 1.614, -16.101], [-3.879, 8.073, -16.116], [0.709, 4.85, -16.072], [0.828, 2.286, -15.472], [3.12, 5.558, -15.467], [-3.792, 5.585, -15.406], [-1.531, 8.815, -15.384], [-3.906, 10.55, -14.597], [-6.231, 7.251, -14.565], [0.786, 7.322, -14.502], [-1.561, 3.986, -14.388], [-0.418, 0.725, -13.486], [1.926, 3.934, -13.457], [-5.184, 4.091, -13.372], [-2.756, 7.229, -13.217], [-5.06, 8.936, -12.353], [-7.538, 5.658, -12.261], [-0.043, 5.716, -12.105], [-2.636, 2.365, -11.901], [-3.576, 5.045, -11.155], [-2.25, 8.492, -9.55], [-7.013, 8.363, -9.365], [2.348, 7.988, -9.217], [-0.189, 6.662, -9.161], [-9.094, 6.771, -8.642], [-4.58, 6.931, -9.064], [-4.626, 4.98, -6.974], [-4.621, 11.302, -6.816], [-0.066, 4.903, -6.971], [-2.206, 9.771, -7.03], [-7.043, 9.797, -6.979], [-2.378, 3.257, -7.005], [-2.32, 8.201, -4.639], [-6.959, 8.201, -4.639], [-2.32, 1.64, -4.639], [-4.639, 6.561, -4.639], [-9.278, 6.561, -4.639], [0.0, 6.561, -4.639], [-4.639, 4.92, -2.32], [-4.639, 11.481, -2.32], [0.0, 4.92, -2.32], [-2.32, 9.841, -2.32], [-6.959, 9.841, -2.32], [-2.32, 3.28, -2.32], [-2.32, 8.201, 0.0], [-6.959, 8.201, 0.0], [-2.32, 1.64, 0.0], [-4.639, 6.561, 0.0], [-9.278, 6.561, 0.0], [0.0, 6.561, 0.0], [-4.639, 4.92, 2.32], [-4.639, 11.481, 2.32], [0.0, 4.92, 2.32], [-2.32, 9.841, 2.32], [-6.959, 9.841, 2.32], [-2.32, 3.28, 2.32], [-2.32, 8.201, 4.639], [-6.959, 8.201, 4.639], [-2.32, 1.64, 4.639], [-4.639, 6.561, 4.639], [-9.278, 6.561, 4.639], [0.0, 6.561, 4.639], [-4.672, 4.959, 7.024], [-4.625, 11.55, 6.989], [0.024, 4.887, 6.896], [-2.342, 9.867, 6.946], [-6.897, 9.845, 6.955], [-2.351, 3.328, 6.92], [-2.414, 8.113, 9.17], [-0.033, 6.582, 9.165], [-9.185, 6.698, 9.296], [2.322, 8.198, 9.192], [-6.86, 8.277, 9.319], [-4.698, 6.405, 9.549], [-2.319, 3.723, 11.045], [2.318, 3.826, 11.187], [-2.359, 9.83, 11.372], [-0.072, 5.224, 11.573], [-4.503, 11.681, 11.64], [-4.712, 4.83, 11.904], [-3.401, 8.214, 13.781], [2.162, 3.742, 14.229], [-4.206, 10.926, 14.652], [-6.817, 6.889, 14.873], [-1.907, 4.111, 15.002], [0.435, 7.499, 15.018], [-4.177, 5.9, 15.898], [-1.89, 9.056, 16.109], [0.374, 2.496, 16.157], [2.596, 5.796, 16.21], [-5.509, 9.104, 16.998], [-0.814, 5.831, 17.271], [-3.115, 2.566, 17.313], [-7.845, 5.75, 17.315], [-3.277, 7.53, 18.113], [-5.462, 4.256, 18.16], [1.364, 4.234, 18.251], [-0.881, 0.933, 18.244], [-7.734, 8.242, 18.836], [-3.142, 5.026, 18.856], [-5.476, 11.468, 18.855], [-0.777, 8.296, 18.886], [-0.866, 3.401, 19.932], [-5.504, 6.692, 19.888], [1.445, 6.661, 19.93], [-3.197, 9.922, 19.883], [-9.054, 6.685, 20.99], [-4.403, 3.444, 21.008], [-6.741, 9.983, 21.013], [-2.097, 6.738, 20.995], [-6.799, 5.111, 22.032], [-2.164, 1.846, 22.061], [-4.472, 8.388, 22.054], [0.154, 5.126, 22.08], [-4.391, 5.89, 22.681], [0.246, 2.579, 22.672], [-2.066, 9.166, 22.702], [2.57, 5.868, 22.681], [-2.132, 4.289, 23.732], [-6.762, 7.545, 23.73], [0.19, 7.58, 23.751], [-4.451, 10.829, 23.728], [-1.041, 1.04, 24.81], [-5.664, 4.338, 24.851], [1.284, 4.308, 24.811], [-3.335, 7.582, 24.854]]}}, {"contact_face": "(111)", "contact_strains_percent": [2.8, -3.2], "area_angstrom2": 60.9, "formula": "Cd20Er18Si15Te26", "electron_barrier_eV": 0.06, "hole_barrier_eV": 1.19, "interface_energy_J_per_m2": 0.21, "k_mesh": [4, 4, 1], "largest_force_eV_per_angstrom": 0.118, "relaxation_settled": true, "thickest_mixed_layer_angstrom": 0.5, "contact_atoms": 33, "contact_atoms_over_3.6_angstrom_from_the_semiconductors": 20, "structure_from_the_learned_potential": {"lattice_angstrom": [[0.0, 6.561, 0.0], [-9.278, 0.0, 0.0], [0.317, -1.803, 38.637]], "species": ["Si", "Si", "Er", "Er", "Er", "Er", "Si", "Si", "Te", "Si", "Er", "Er", "Te", "Te", "Te", "Te", "Cd", "Cd", "Cd", "Te", "Te", "Cd", "Te", "Te", "Cd", "Cd", "Te", "Te", "Cd", "Cd", "Te", "Te", "Cd", "Cd", "Te", "Te", "Cd", "Cd", "Te", "Te", "Cd", "Cd", "Te", "Te", "Cd", "Cd", "Te", "Te", "Cd", "Cd", "Cd", "Cd", "Te", "Te", "Te", "Te", "Er", "Er", "Te", "Si", "Er", "Er", "Si", "Si", "Si", "Er", "Er", "Er", "Er", "Si", "Si", "Si", "Si", "Er", "Er", "Er", "Er", "Si", "Si"], "cartesian_positions_angstrom": [[-5.151, 6.5, -17.564], [-0.496, 3.147, -17.541], [-7.926, 5.353, -17.529], [-3.195, 2.011, -17.322], [-2.34, 5.278, -16.773], [-6.949, 2.056, -16.739], [-5.036, 4.268, -16.73], [-0.399, 0.918, -16.622], [-6.844, 4.656, -14.873], [-1.675, 0.581, -14.668], [-0.14, 3.068, -14.449], [-4.594, 0.004, -14.425], [-3.16, 2.864, -14.28], [-7.094, 1.358, -13.492], [-9.223, 4.923, -11.848], [-4.6, 5.184, -11.587], [-6.795, 3.375, -11.451], [-2.324, 3.582, -11.238], [-9.237, 6.536, -9.409], [-2.297, 1.611, -9.282], [-6.987, 1.687, -9.203], [-4.687, 0.08, -9.158], [-4.618, 4.898, -6.952], [-0.01, 4.974, -7.028], [-2.27, 3.269, -6.937], [-6.988, 3.337, -6.88], [-2.32, 1.64, -4.639], [-6.959, 1.64, -4.639], [0.0, 0.0, -4.639], [-4.639, 0.0, -4.639], [0.0, 4.92, -2.32], [-4.639, 4.92, -2.32], [-6.959, 3.28, -2.32], [-2.32, 3.28, -2.32], [-6.959, 1.64, 0.0], [-2.32, 1.64, 0.0], [-4.639, 0.0, 0.0], [0.0, 0.0, 0.0], [-4.639, 4.92, 2.32], [0.0, 4.92, 2.32], [-2.32, 3.28, 2.32], [-6.959, 3.28, 2.32], [-2.32, 1.64, 4.639], [-6.959, 1.64, 4.639], [0.0, 0.0, 4.639], [-4.639, 0.0, 4.639], [0.037, 4.785, 6.832], [-4.666, 4.907, 6.948], [-6.882, 3.151, 7.064], [-2.375, 3.266, 6.979], [-9.154, 0.359, 8.597], [-4.682, 0.034, 9.194], [-2.32, 1.67, 9.329], [-6.959, 1.704, 9.62], [-0.601, 5.168, 10.894], [-4.817, 4.519, 11.302], [-2.303, 2.988, 12.204], [-7.181, 6.297, 12.607], [-4.355, 0.994, 12.81], [-8.916, 4.111, 12.964], [-6.301, 3.11, 13.538], [-1.696, 6.254, 13.567], [-9.075, 1.855, 13.615], [-1.554, 2.084, 15.442], [-6.204, 5.371, 15.454], [-8.958, 4.275, 15.747], [-4.297, 0.978, 15.78], [-3.415, 4.261, 16.349], [-8.04, 1.004, 16.272], [-1.509, 6.438, 16.472], [-6.122, 3.172, 16.469], [-3.211, 0.076, 18.314], [-7.867, 3.336, 18.256], [-1.31, 2.24, 18.466], [-5.956, 5.531, 18.434], [-5.044, 2.273, 19.071], [-0.411, 5.544, 19.074], [-3.122, 4.428, 19.301], [-7.76, 1.127, 19.279]]}, "structure_relaxed_in_r2scan": {"lattice_angstrom": [[0.0, 6.561, 0.0], [-9.278, 0.0, 0.0], [0.254, -1.838, 38.547]], "species": ["Si", "Si", "Er", "Er", "Er", "Er", "Si", "Si", "Te", "Si", "Er", "Er", "Te", "Te", "Te", "Te", "Cd", "Cd", "Cd", "Te", "Te", "Cd", "Te", "Te", "Cd", "Cd", "Te", "Te", "Cd", "Cd", "Te", "Te", "Cd", "Cd", "Te", "Te", "Cd", "Cd", "Te", "Te", "Cd", "Cd", "Te", "Te", "Cd", "Cd", "Te", "Te", "Cd", "Cd", "Cd", "Cd", "Te", "Te", "Te", "Te", "Er", "Er", "Te", "Si", "Er", "Er", "Si", "Si", "Si", "Er", "Er", "Er", "Er", "Si", "Si", "Si", "Si", "Er", "Er", "Er", "Er", "Si", "Si"], "cartesian_positions_angstrom": [[-5.128, 6.512, -17.553], [-0.499, 3.179, -17.517], [-7.929, 5.375, -17.518], [-3.166, 2.01, -17.286], [-2.327, 5.298, -16.815], [-6.913, 2.085, -16.744], [-4.958, 4.251, -16.71], [-0.354, 0.955, -16.61], [-6.948, 4.698, -14.887], [-1.706, 0.559, -14.72], [-0.142, 3.017, -14.494], [-4.62, -0.073, -14.477], [-3.141, 2.802, -14.204], [-7.067, 1.374, -13.507], [-9.235, 4.911, -11.807], [-4.619, 5.178, -11.591], [-6.825, 3.364, -11.498], [-2.336, 3.564, -11.278], [-9.249, 6.517, -9.424], [-2.305, 1.611, -9.274], [-6.998, 1.681, -9.202], [-4.695, 0.079, -9.185], [-4.624, 4.901, -6.942], [-0.014, 4.971, -7.002], [-2.282, 3.272, -6.966], [-6.992, 3.329, -6.913], [-2.32, 1.64, -4.639], [-6.959, 1.64, -4.639], [0.0, 0.0, -4.639], [-4.639, 0.0, -4.639], [0.0, 4.92, -2.32], [-4.639, 4.92, -2.32], [-6.959, 3.28, -2.32], [-2.32, 3.28, -2.32], [-6.959, 1.64, 0.0], [-2.32, 1.64, 0.0], [-4.639, 0.0, 0.0], [0.0, 0.0, 0.0], [-4.639, 4.92, 2.32], [0.0, 4.92, 2.32], [-2.32, 3.28, 2.32], [-6.959, 3.28, 2.32], [-2.32, 1.64, 4.639], [-6.959, 1.64, 4.639], [0.0, 0.0, 4.639], [-4.639, 0.0, 4.639], [0.03, 4.8, 6.83], [-4.666, 4.92, 6.941], [-6.888, 3.161, 7.093], [-2.38, 3.271, 7.022], [-9.182, 0.352, 8.665], [-4.672, -0.001, 9.27], [-2.332, 1.677, 9.36], [-6.944, 1.695, 9.576], [-0.622, 5.16, 10.924], [-4.797, 4.466, 11.314], [-2.26, 2.974, 12.308], [-7.145, 6.253, 12.717], [-4.346, 0.988, 12.848], [-8.903, 4.092, 12.993], [-6.312, 3.116, 13.571], [-1.656, 6.28, 13.573], [-9.024, 1.828, 13.61], [-1.576, 2.114, 15.412], [-6.186, 5.395, 15.437], [-8.972, 4.278, 15.756], [-4.305, 1.005, 15.793], [-3.411, 4.287, 16.321], [-8.047, 1.02, 16.245], [-1.518, 6.458, 16.428], [-6.124, 3.184, 16.453], [-3.241, 0.097, 18.291], [-7.904, 3.352, 18.232], [-1.312, 2.242, 18.392], [-5.981, 5.517, 18.383], [-5.061, 2.282, 19.049], [-0.451, 5.56, 19.021], [-3.14, 4.423, 19.224], [-7.753, 1.112, 19.224]]}}, {"contact_face": "(130)", "contact_strains_percent": [-0.2, -1.9], "area_angstrom2": 91.3, "formula": "Cd29Er30Si24Te35", "electron_barrier_eV": -0.37, "hole_barrier_eV": 1.61, "interface_energy_J_per_m2": 0.29, "rough_electron_barriers_at_the_semiconductors_upper_and_lower_faces_from_the_field_in_its_middle_eV": [-0.13, -0.61], "depth_of_the_deepest_atom_whose_bonding_differs_from_the_bulks_angstrom": 5.1, "k_mesh": [4, 2, 1], "largest_force_eV_per_angstrom": 0.058, "relaxation_settled": true, "thickest_mixed_layer_angstrom": 2.1, "contact_atoms": 54, "contact_atoms_over_3.6_angstrom_from_the_semiconductors": 34, "structure_from_the_learned_potential": {"lattice_angstrom": [[4.639, 6.561, 0.0], [-9.278, 6.561, 0.0], [2.836, -5.686, 38.799]], "species": ["Er", "Er", "Er", "Er", "Er", "Er", "Si", "Si", "Si", "Si", "Si", "Si", "Cd", "Er", "Er", "Te", "Er", "Er", "Er", "Er", "Te", "Te", "Te", "Te", "Cd", "Te", "Te", "Cd", "Cd", "Te", "Te", "Te", "Cd", "Cd", "Cd", "Te", "Te", "Te", "Cd", "Cd", "Cd", "Te", "Te", "Te", "Cd", "Cd", "Cd", "Te", "Te", "Te", "Cd", "Cd", "Cd", "Te", "Te", "Te", "Cd", "Cd", "Cd", "Te", "Te", "Te", "Cd", "Cd", "Cd", "Te", "Te", "Te", "Cd", "Cd", "Cd", "Cd", "Cd", "Cd", "Te", "Te", "Te", "Te", "Te", "Cd", "Te", "Er", "Er", "Te", "Er", "Er", "Er", "Er", "Si", "Si", "Si", "Si", "Si", "Si", "Er", "Er", "Er", "Er", "Er", "Er", "Si", "Si", "Si", "Si", "Si", "Si", "Er", "Er", "Er", "Er", "Er", "Er", "Si", "Si", "Si", "Si", "Si", "Si"], "cartesian_positions_angstrom": [[-1.64, 6.751, -16.922], [-4.686, 8.86, -16.818], [1.448, 4.545, -16.785], [-1.798, 3.172, -16.482], [-4.837, 5.397, -16.39], [-8.058, 7.576, -16.213], [1.12, 7.297, -16.184], [-5.052, 11.705, -15.938], [-1.966, 9.467, -15.9], [-2.564, 5.238, -14.552], [-0.262, 6.187, -14.428], [-5.808, 7.247, -14.341], [-6.067, 9.805, -14.253], [0.373, 9.163, -14.184], [-2.709, 11.436, -13.906], [-0.881, 2.142, -13.767], [-2.992, 7.772, -13.536], [2.474, 6.01, -13.448], [-7.626, 8.241, -12.142], [-1.955, 4.307, -11.803], [-5.279, 3.752, -11.661], [-4.398, 12.044, -11.562], [1.0, 4.542, -11.173], [-2.431, 7.032, -10.526], [-4.872, 5.852, -9.635], [-2.267, 1.971, -9.503], [-6.64, 8.051, -9.269], [0.255, 6.605, -9.319], [0.036, 0.339, -9.088], [-4.547, 4.895, -6.989], [-4.721, 11.551, -7.013], [0.034, 4.976, -6.995], [-2.333, 10.248, -6.485], [-6.976, 9.802, -6.968], [-2.243, 3.226, -6.953], [-2.32, 8.201, -4.639], [-6.959, 8.201, -4.639], [-2.32, 1.64, -4.639], [-4.639, 6.561, -4.639], [-9.278, 6.561, -4.639], [0.0, 6.561, -4.639], [-4.639, 4.92, -2.32], [-4.639, 11.481, -2.32], [0.0, 4.92, -2.32], [-2.32, 9.841, -2.32], [-6.959, 9.841, -2.32], [-2.32, 3.28, -2.32], [-2.32, 8.201, 0.0], [-6.959, 8.201, 0.0], [-2.32, 1.64, 0.0], [-4.639, 6.561, 0.0], [-9.278, 6.561, 0.0], [0.0, 6.561, 0.0], [-4.639, 4.92, 2.32], [-4.639, 11.481, 2.32], [0.0, 4.92, 2.32], [-2.32, 9.841, 2.32], [-6.959, 9.841, 2.32], [-2.32, 3.28, 2.32], [-2.32, 8.201, 4.639], [-6.959, 8.201, 4.639], [-2.32, 1.64, 4.639], [-4.639, 6.561, 4.639], [-9.278, 6.561, 4.639], [0.0, 6.561, 4.639], [-4.604, 4.856, 6.862], [-4.718, 11.344, 6.855], [0.037, 4.988, 7.047], [-2.297, 9.879, 6.889], [-7.08, 9.742, 7.013], [-2.243, 3.262, 7.012], [-0.104, -0.041, 8.966], [-4.689, 6.576, 9.075], [0.149, 6.8, 9.241], [-2.357, 8.154, 9.113], [-7.041, 8.125, 9.439], [-2.131, 1.849, 9.55], [-4.56, 4.554, 11.06], [-5.252, 11.455, 11.437], [-2.196, 9.265, 11.673], [-0.0, 5.622, 11.882], [-8.294, 7.332, 12.137], [-2.082, 3.493, 12.377], [-5.644, 7.637, 13.659], [2.362, 6.076, 13.854], [-5.635, 4.657, 13.84], [-4.18, 10.098, 13.972], [-1.439, 7.192, 14.084], [-0.475, 1.931, 14.345], [-3.015, 4.781, 14.713], [-8.659, 6.406, 14.859], [-2.257, 9.246, 16.006], [0.737, 6.954, 16.099], [-5.461, 11.404, 16.122], [-7.18, 8.853, 16.172], [-0.86, 4.449, 16.419], [-4.055, 6.781, 16.444], [-4.18, 3.215, 16.894], [-1.138, 1.005, 17.013], [-7.275, 5.366, 17.072], [-1.332, 7.282, 17.282], [-4.417, 9.523, 17.224], [1.761, 5.092, 17.286], [-5.034, 5.222, 18.878], [-8.166, 7.464, 18.801], [-2.011, 3.068, 18.848], [-2.176, 9.329, 19.225], [-5.281, 11.54, 19.225], [0.881, 7.148, 19.246], [-2.328, 5.798, 19.678], [-5.442, 8.005, 19.563], [0.724, 3.647, 19.617], [-4.105, 3.332, 20.134], [-7.169, 5.553, 20.057], [-1.019, 1.178, 20.046], [-3.211, 7.827, 21.494], [-6.337, 10.068, 21.525], [-0.11, 5.673, 21.648]]}, "structure_relaxed_in_r2scan": {"lattice_angstrom": [[4.639, 6.561, 0.0], [-9.278, 6.561, 0.0], [2.892, -5.643, 38.559]], "species": ["Er", "Er", "Er", "Er", "Er", "Er", "Si", "Si", "Si", "Si", "Si", "Si", "Cd", "Er", "Er", "Te", "Er", "Er", "Er", "Er", "Te", "Te", "Te", "Te", "Cd", "Te", "Te", "Cd", "Cd", "Te", "Te", "Te", "Cd", "Cd", "Cd", "Te", "Te", "Te", "Cd", "Cd", "Cd", "Te", "Te", "Te", "Cd", "Cd", "Cd", "Te", "Te", "Te", "Cd", "Cd", "Cd", "Te", "Te", "Te", "Cd", "Cd", "Cd", "Te", "Te", "Te", "Cd", "Cd", "Cd", "Te", "Te", "Te", "Cd", "Cd", "Cd", "Cd", "Cd", "Cd", "Te", "Te", "Te", "Te", "Te", "Cd", "Te", "Er", "Er", "Te", "Er", "Er", "Er", "Er", "Si", "Si", "Si", "Si", "Si", "Si", "Er", "Er", "Er", "Er", "Er", "Er", "Si", "Si", "Si", "Si", "Si", "Si", "Er", "Er", "Er", "Er", "Er", "Er", "Si", "Si", "Si", "Si", "Si", "Si"], "cartesian_positions_angstrom": [[-1.67, 6.743, -16.846], [-4.737, 8.851, -16.731], [1.402, 4.506, -16.658], [-1.889, 3.114, -16.374], [-4.902, 5.37, -16.309], [-8.119, 7.495, -16.117], [1.078, 7.251, -16.073], [-5.116, 11.689, -15.858], [-2.029, 9.44, -15.86], [-2.607, 5.216, -14.585], [-0.303, 6.151, -14.359], [-5.875, 7.194, -14.31], [-5.744, 9.791, -14.026], [0.252, 9.167, -14.178], [-2.767, 11.395, -13.903], [-0.778, 2.105, -13.765], [-3.087, 7.716, -13.599], [2.439, 6.006, -13.501], [-7.599, 8.22, -12.134], [-1.861, 4.343, -11.947], [-5.19, 3.801, -11.622], [-4.413, 12.093, -11.563], [1.063, 4.502, -11.169], [-2.396, 7.032, -10.598], [-4.802, 5.846, -9.664], [-2.262, 1.979, -9.514], [-6.618, 8.017, -9.229], [0.258, 6.59, -9.435], [0.038, 0.354, -9.116], [-4.529, 4.901, -6.959], [-4.71, 11.554, -7.0], [0.044, 4.998, -7.002], [-2.32, 10.27, -6.495], [-6.978, 9.801, -7.016], [-2.215, 3.23, -6.99], [-2.32, 8.201, -4.639], [-6.959, 8.201, -4.639], [-2.32, 1.64, -4.639], [-4.639, 6.561, -4.639], [-9.278, 6.561, -4.639], [0.0, 6.561, -4.639], [-4.639, 4.92, -2.32], [-4.639, 11.481, -2.32], [0.0, 4.92, -2.32], [-2.32, 9.841, -2.32], [-6.959, 9.841, -2.32], [-2.32, 3.28, -2.32], [-2.32, 8.201, 0.0], [-6.959, 8.201, 0.0], [-2.32, 1.64, 0.0], [-4.639, 6.561, 0.0], [-9.278, 6.561, 0.0], [0.0, 6.561, 0.0], [-4.639, 4.92, 2.32], [-4.639, 11.481, 2.32], [0.0, 4.92, 2.32], [-2.32, 9.841, 2.32], [-6.959, 9.841, 2.32], [-2.32, 3.28, 2.32], [-2.32, 8.201, 4.639], [-6.959, 8.201, 4.639], [-2.32, 1.64, 4.639], [-4.639, 6.561, 4.639], [-9.278, 6.561, 4.639], [0.0, 6.561, 4.639], [-4.62, 4.863, 6.872], [-4.712, 11.357, 6.853], [0.036, 4.994, 7.044], [-2.308, 9.855, 6.947], [-7.072, 9.742, 7.054], [-2.253, 3.263, 7.064], [-0.098, -0.058, 9.027], [-4.717, 6.519, 9.172], [0.138, 6.773, 9.317], [-2.385, 8.119, 9.144], [-7.04, 8.127, 9.453], [-2.14, 1.841, 9.555], [-4.573, 4.471, 11.117], [-5.158, 11.462, 11.452], [-2.278, 9.287, 11.716], [-0.014, 5.634, 11.939], [-8.322, 7.396, 12.207], [-2.064, 3.504, 12.497], [-5.613, 7.65, 13.62], [2.385, 6.022, 13.899], [-5.667, 4.701, 13.883], [-4.176, 10.101, 14.052], [-1.46, 7.178, 14.164], [-0.426, 2.001, 14.368], [-3.065, 4.777, 14.739], [-8.664, 6.424, 14.84], [-2.266, 9.26, 15.992], [0.756, 6.965, 16.051], [-5.464, 11.428, 16.114], [-7.167, 8.851, 16.14], [-0.877, 4.456, 16.372], [-4.076, 6.811, 16.384], [-4.211, 3.203, 16.871], [-1.16, 0.996, 16.961], [-7.3, 5.356, 17.018], [-1.347, 7.278, 17.246], [-4.439, 9.523, 17.209], [1.727, 5.082, 17.257], [-5.044, 5.221, 18.79], [-8.171, 7.481, 18.699], [-2.025, 3.071, 18.749], [-2.188, 9.346, 19.13], [-5.276, 11.561, 19.13], [0.871, 7.167, 19.15], [-2.354, 5.79, 19.592], [-5.448, 7.99, 19.471], [0.691, 3.649, 19.522], [-4.127, 3.33, 20.074], [-7.19, 5.56, 19.974], [-1.027, 1.186, 19.95], [-3.217, 7.832, 21.352], [-6.347, 10.081, 21.361], [-0.119, 5.698, 21.472]]}}], "notes_on_the_results": {"notes": ["in cells 1, 2, 3 and 4 the two interfaces together are rich in the semiconductor's anions, as the search could choose among a face's endings and add atoms; a real contact with fewer to draw on could have another barrier", "at electron barriers under 0.12 eV the Fermi level is inside r²SCAN's own conduction band, whose electrons may hold the barrier up", "in 1 of its 4 cells the two crystals have mixed, so the interface isn't abrupt: the barrier there is that of the mixed layer found, and not of the contact's own crystal and face, and the interface energy includes the heat of that reaction, as far as this thin cell and short search let it go", "the search could add or remove atoms at the chemical potentials given, as if from a reservoir, and the interface energy includes what that gained; had the two crystals been their only source, with pure elements left over, the same cells would give 0.96 J/m², or less if those elements reacted in turn", "the calculated gap is 0.2 to 0.4 eV narrower than the measured one"]}, "run_times": ["structure search with the learned potential PET-MAD, 5 runs (79 to 127 atoms): 357 to 777 s each on 16 vCPUs (AMD EPYC).", "r²SCAN relaxation in our DFT code, 4 runs (79 to 127 atoms): 64 to 763 s each on 16 vCPUs (AMD EPYC).", "r²SCAN single point in our DFT code (126 atoms): 955 s on 16 vCPUs (AMD EPYC).", "r²SCAN single point in our DFT code, 3 runs (79 to 127 atoms): 142 to 298 s each on 16 vCPUs (AMD EPYC, Intel Xeon)."]}